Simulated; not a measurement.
{"formula": "NiNb3(PO4)6", "space_group": "P1", "property": "electric field gradients and quadrupole couplings", "method": {"name": "r²SCAN+U (U = 2.4 eV on Ni)", "program": "our DFT code", "known_error": "In our tests on 74 crystals, none a known magnet or with a U, 83 quadrupole couplings lay typically 10% from the measured ones, but small ones can be far off, and in four salts with nearly degenerate d orbitals Fe's Mössbauer splittings were mostly 1.6 to 3 times too large."}, "notes": ["The gradients are for atoms at rest. Vzz is the tensor's principal value of largest size. A coupling is the size of eQVzz/h, for the isotope's tabulated quadrupole moment Q (Stone, IAEA, INDC(NDS)-0833, 2021). A site's number counts its element's sites in the structure's order.", "The gradient at Ni is less sure than the known error says. In our repeats of gradients over 0.3 × 10²¹ V/m² that passed our other checks, our DFT code's and VASP's sizes differed by over a quarter at 17 of 48 sites of Ni and 12 of 44 of Ir, against 4% of all others.", "The gradients are those of the magnetic state, whose order, uneven filling of the orbitals or slight distortion can give a site a gradient or an asymmetry that the structure's symmetry forbids. Where it makes a site's atoms differ, the largest is given. An NQR line leaves out the hyperfine field of that order, which would split it.", "The remaining notes are on the crystal's structure and ground state.", "In our tests on oxides, the gap in r²SCAN with a U missed measured ones by 0.5 eV on average, and was about as often too wide as too narrow.", "r²SCAN+U can choose the wrong magnetic order, or give one to a crystal that really has none.", "With a U, an order of the d orbitals can distort a crystal far more than it really does."], "caution": "The crystal's structure or ground state is in some doubt; see the notes after the results.", "structure": {"cell": {"a": 8.495, "b": 8.541, "c": 8.846, "alpha": 61.44, "beta": 89.73, "gamma": 60.43}, "sites": [["Ni", "1a", 0, 0, 0], ["Nb", "1a", 0.2113, 0.5693, 0.645], ["Nb", "1a", 0.4933, 0.0089, 0.4874], ["Nb", "1a", 0.7068, 0.5782, 0.1316], ["P", "1a", 0.1033, 0.0702, 0.2999], ["P", "1a", 0.3087, 0.07, 0.8205], ["P", "1a", 0.373, 0.5144, 0.3063], ["P", "1a", 0.6125, 0.5014, 0.8136], ["P", "1a", 0.8243, 0.8029, 0.3036], ["P", "1a", 0.8824, 0.8064, 0.8145], ["O", "1a", 0.0707, 0.669, 0.7883], ["O", "1a", 0.1199, 0.0479, 0.1401], ["O", "1a", 0.1361, 0.8725, 0.4735], ["O", "1a", 0.1486, 0.0383, 0.8392], ["O", "1a", 0.1965, 0.682, 0.1516], ["O", "1a", 0.2575, 0.2845, 0.7946], ["O", "1a", 0.2603, 0.1006, 0.337], ["O", "1a", 0.3512, 0.4968, 0.4858], ["O", "1a", 0.3524, 0.0823, 0.6469], ["O", "1a", 0.4413, 0.2932, 0.3397], ["O", "1a", 0.4446, 0.4808, 0.7864], ["O", "1a", 0.4932, 0.8901, 0.9791], ["O", "1a", 0.5435, 0.5367, 0.2787], ["O", "1a", 0.5571, 0.7171, 0.6418], ["O", "1a", 0.5988, 0.5355, 0.9715], ["O", "1a", 0.6358, 0.9267, 0.3354], ["O", "1a", 0.7238, 0.9265, 0.6409], ["O", "1a", 0.7997, 0.323, 0.8406], ["O", "1a", 0.8134, 0.6493, 0.2657], ["O", "1a", 0.8418, 0.9718, 0.1501], ["O", "1a", 0.8549, 0.6417, 0.9682], ["O", "1a", 0.8743, 0.9679, 0.8453], ["O", "1a", 0.913, 0.2703, 0.2651], ["O", "1a", 0.9825, 0.659, 0.4823]], "relaxed_in": "r²SCAN+U (U = 2.4 eV on Ni)", "starting_structure": "a calculated one from the Materials Project"}, "values": {"sites": {"Ni": {"Vzz_1e21_V_per_m2": -10.9, "asymmetry": 0.19, "isotope": "61Ni", "quadrupole_coupling_size_MHz": 42.6, "highest_NQR_line_MHz": 21.4}, "Nb1": {"Vzz_1e21_V_per_m2": 3.24, "asymmetry": 0.07, "Vzz_axis": "towards a neighbouring O", "isotope": "93Nb", "quadrupole_coupling_size_MHz": 25.1, "highest_NQR_line_MHz": 4.18}, "Nb2": {"Vzz_1e21_V_per_m2": -3.83, "asymmetry": 0.15, "Vzz_axis": "towards a neighbouring O", "isotope": "93Nb", "quadrupole_coupling_size_MHz": 29.7, "highest_NQR_line_MHz": 4.93}, "Nb3": {"Vzz_1e21_V_per_m2": 5.17, "asymmetry": 0.53, "Vzz_axis": "at 76° to its shortest bond (to O)", "isotope": "93Nb", "quadrupole_coupling_size_MHz": 40.0, "highest_NQR_line_MHz": 6.52}, "P1": {"Vzz_1e21_V_per_m2": -2.32, "asymmetry": 0.69}, "P2": {"Vzz_1e21_V_per_m2": -2.9, "asymmetry": 0.62}, "P3": {"Vzz_1e21_V_per_m2": -3.86, "asymmetry": 0.2}, "P4": {"Vzz_1e21_V_per_m2": -4.75, "asymmetry": 0.19}, "P5": {"Vzz_1e21_V_per_m2": -2.17, "asymmetry": 0.52}, "P6": {"Vzz_1e21_V_per_m2": -3.24, "asymmetry": 0.31}, "O1": {"Vzz_1e21_V_per_m2": 9.2, "asymmetry": 0.08, "isotope": "17O", "quadrupole_coupling_size_MHz": 5.69, "highest_NQR_line_MHz": 1.71}, "O2": {"Vzz_1e21_V_per_m2": 10.9, "asymmetry": 0.54, "isotope": "17O", "quadrupole_coupling_size_MHz": 6.77, "highest_NQR_line_MHz": 1.93}, "O3": {"Vzz_1e21_V_per_m2": 10.1, "asymmetry": 0.08, "isotope": "17O", "quadrupole_coupling_size_MHz": 6.25, "highest_NQR_line_MHz": 1.87}, "O4": {"Vzz_1e21_V_per_m2": 11.1, "asymmetry": 0.57, "isotope": "17O", "quadrupole_coupling_size_MHz": 6.87, "highest_NQR_line_MHz": 1.95}, "O5": {"Vzz_1e21_V_per_m2": 9.2, "asymmetry": 0.15, "isotope": "17O", "quadrupole_coupling_size_MHz": 5.7, "highest_NQR_line_MHz": 1.7}, "O6": {"Vzz_1e21_V_per_m2": 9.53, "asymmetry": 0.1, "isotope": "17O", "quadrupole_coupling_size_MHz": 5.9, "highest_NQR_line_MHz": 1.77}, "O7": {"Vzz_1e21_V_per_m2": 9.28, "asymmetry": 0.07, "isotope": "17O", "quadrupole_coupling_size_MHz": 5.74, "highest_NQR_line_MHz": 1.72}, "O8": {"Vzz_1e21_V_per_m2": 9.46, "asymmetry": 0.15, "isotope": "17O", "quadrupole_coupling_size_MHz": 5.85, "highest_NQR_line_MHz": 1.75}, "O9": {"Vzz_1e21_V_per_m2": 9.63, "asymmetry": 0.04, "isotope": "17O", "quadrupole_coupling_size_MHz": 5.96, "highest_NQR_line_MHz": 1.79}, "O10": {"Vzz_1e21_V_per_m2": 8.87, "asymmetry": 0.11, "isotope": "17O", "quadrupole_coupling_size_MHz": 5.49, "highest_NQR_line_MHz": 1.64}, "O11": {"Vzz_1e21_V_per_m2": 9.04, "asymmetry": 0.15, "isotope": "17O", "quadrupole_coupling_size_MHz": 5.6, "highest_NQR_line_MHz": 1.67}, "O12": {"Vzz_1e21_V_per_m2": 9.97, "asymmetry": 0.11, "isotope": "17O", "quadrupole_coupling_size_MHz": 6.17, "highest_NQR_line_MHz": 1.85}, "O13": {"Vzz_1e21_V_per_m2": 9.1, "asymmetry": 0.08, "isotope": "17O", "quadrupole_coupling_size_MHz": 5.63, "highest_NQR_line_MHz": 1.69}, "O14": {"Vzz_1e21_V_per_m2": 9.21, "asymmetry": 0.13, "isotope": "17O", "quadrupole_coupling_size_MHz": 5.7, "highest_NQR_line_MHz": 1.7}, "O15": {"Vzz_1e21_V_per_m2": 9.29, "asymmetry": 0.15, "isotope": "17O", "quadrupole_coupling_size_MHz": 5.75, "highest_NQR_line_MHz": 1.72}, "O16": {"Vzz_1e21_V_per_m2": 9.26, "asymmetry": 0.04, "isotope": "17O", "quadrupole_coupling_size_MHz": 5.73, "highest_NQR_line_MHz": 1.72}, "O17": {"Vzz_1e21_V_per_m2": 9.64, "asymmetry": 0.08, "isotope": "17O", "quadrupole_coupling_size_MHz": 5.97, "highest_NQR_line_MHz": 1.79}, "O18": {"Vzz_1e21_V_per_m2": 9.21, "asymmetry": 0.13, "isotope": "17O", "quadrupole_coupling_size_MHz": 5.7, "highest_NQR_line_MHz": 1.71}, "O19": {"Vzz_1e21_V_per_m2": 9.42, "asymmetry": 0.1, "isotope": "17O", "quadrupole_coupling_size_MHz": 5.83, "highest_NQR_line_MHz": 1.75}, "O20": {"Vzz_1e21_V_per_m2": 11.1, "asymmetry": 0.5, "isotope": "17O", "quadrupole_coupling_size_MHz": 6.87, "highest_NQR_line_MHz": 1.97}, "O21": {"Vzz_1e21_V_per_m2": 9.42, "asymmetry": 0.19, "isotope": "17O", "quadrupole_coupling_size_MHz": 5.83, "highest_NQR_line_MHz": 1.74}, "O22": {"Vzz_1e21_V_per_m2": 10.8, "asymmetry": 0.47, "isotope": "17O", "quadrupole_coupling_size_MHz": 6.71, "highest_NQR_line_MHz": 1.93}, "O23": {"Vzz_1e21_V_per_m2": 9.8, "asymmetry": 0.04, "isotope": "17O", "quadrupole_coupling_size_MHz": 6.07, "highest_NQR_line_MHz": 1.82}, "O24": {"Vzz_1e21_V_per_m2": 9.6, "asymmetry": 0.12, "isotope": "17O", "quadrupole_coupling_size_MHz": 5.94, "highest_NQR_line_MHz": 1.78}}}, "ground_state": {"method": "r²SCAN+U", "program": "our DFT code", "energy_above_hull_meV_per_atom": 12, "magnetic_order": "ferromagnetic", "kind_of_order_is_decided_in_this_method": false}, "notes_on_the_results": {"notes": ["By Löwdin's projections, Nb1's d orbitals hold 2.88 electrons, and dxy + dx²−y² − (dxz + dyz)/2 − dz² is +0.02, with z along the axis of Vzz; Nb2's d orbitals hold 2.89 electrons, and dxy + dx²−y² − (dxz + dyz)/2 − dz² is −0.03, with z along the axis of Vzz; Nb3's d orbitals hold 2.88 electrons, and dxy + dx²−y² − (dxz + dyz)/2 − dz² is +0.02, with z along the axis of Vzz. These counts move charge from anions to cations, so they compare only between sites with like neighbours, and to about 0.03 electron. A positive imbalance makes Vzz more positive, but uneven p orbitals, which aren't counted, often outweigh it.", "The remaining notes are on the crystal's structure and ground state.", "The crystal's relaxation began in space group R3 with 34 atoms in the primitive cell, and didn't keep that symmetry.", "The magnetic order is undecided, since the lowest states are too close to rank with confidence. The spins lie 8.5 Å or more apart and hardly couple, so they would be paramagnetic at all but the lowest temperatures.", "The electrons with a U may settle in several states, and this is the lowest that a search found in this cell."]}, "run_times": {"this_property": ["Our DFT code, r²SCAN+U single point with electric field gradients (34 atoms, 108 k-points, spin-polarised): 3.8 min on 16 vCPUs (AMD EPYC).", "Our DFT code, r²SCAN+U single point (34 atoms, 108 k-points, spin-polarised): 6.6 min on 16 vCPUs (AMD EPYC).", "Together these used 2.8 vCPU-hours."]}}